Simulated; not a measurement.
{"formula": "AgRuF6", "space_group": "F-43m", "property": "Mössbauer parameters", "of": {"nucleus": "99Ru"}, "method": {"name": "r²SCAN", "program": "dft", "known_error": "In our tests its isomer shifts missed 11 measured ones by 0.06 mm/s on average, of a range of 1.9."}, "notes": ["The parameters are for atoms at rest. Velocities are for the γ ray of 89.4 keV. The coupling is eQVzz, for the excited level's tabulated quadrupole moment Q of +231 mb (Stone, IAEA, INDC(NDS)-0833, 2021).", "The hyperfine field rests on the calculated magnetic order, leaves out its orbital and dipolar parts, which can be as large, and isn't given as a value. In our tests on two oxides, with parallel spins, it was 0.9 and 2.9 times the measured one.", "The isomer shift is against Ru metal, from the density at the nucleus by a straight line that is fitted to the measured shifts of 11 sites. Four of those are complex ions, which we calculated in salts of our own choice. We haven't compared this nucleus's calculated couplings with measured ones.", "The gradients are those of the magnetic state, whose order, uneven filling of the orbitals or slight distortion can give a site a gradient or an asymmetry that the structure's symmetry forbids.", "The gradient at Ru depends on how its open d shell is filled, which spin–orbit coupling, left out here, can change. In our tests on four salts of Fe with nearly degenerate d orbitals, the splittings were mostly 1.6 to 3 times too large.", "The remaining notes are on the crystal's structure and ground state.", "r²SCAN can choose the wrong magnetic order, or give one to a crystal that really has none."], "caution": "The crystal's structure or ground state is in some doubt; see the notes after the results.", "structure": {"cell": {"a": 7.846}, "sites": [["Ag", "4a", 0, 0, 0], ["Ru", "4c", 0.25, 0.25, 0.25], ["F", "24g", 0.488, 0.25, 0.25]], "relaxed_in": "r²SCAN", "starting_structure": "a calculated one from the Open Quantum Materials Database"}, "values": {"sites": {"Ru": {"isomer_shift_mm_per_s": 0.09, "quadrupole_coupling_mm_per_s": -0.01, "Vzz_1e21_V_per_m2": -0.094, "asymmetry": 0, "Vzz_axis": "along ⟨100⟩ (towards a neighbouring F)", "contact_hyperfine_field_T": null}}}, "ground_state": {"method": "r²SCAN", "program": "dft", "energy_above_hull_meV_per_atom": 69, "magnetic_order": "antiferromagnetic"}, "notes_on_the_results": {"notes": ["At Ru the calculation gives a contact hyperfine field of size 56.4 T.", "By Löwdin's projections, Ru's d orbitals hold 5.60 electrons, and dxy + dx²−y² − (dxz + dyz)/2 − dz² is 0.00, with z along the axis of Vzz. These counts move charge from anions to cations, so they compare only between sites with like neighbours, and to about 0.03 electron. A positive imbalance makes Vzz more positive, but uneven p orbitals, which aren't counted, often outweigh it.", "The structure's symmetry would allow no gradient at Ru, but the magnetic order, or a distortion too slight to be shown, breaks that symmetry.", "The remaining notes are on the crystal's structure and ground state.", "The crystal lies 69 meV per atom above another structure of this formula, one from Alexandria in space group R-3.", "In its magnetic order, a distortion strains the crystal by up to 0.2%, which is averaged out in the structure that is given.", "Without a U, the gap in r²SCAN of a compound with moments on an open d shell can be several times too narrow.", "The ground state leaves out spin–orbit coupling, which is strong on Ru, and can change or remove the moments, and with them the order and any gap."]}, "run_times": {"this_property": ["r²SCAN single point with electric field gradients (16 atoms, 216 k-points, spin-polarised): 24 s on 16 vCPUs (Intel Xeon).", "r²SCAN single point (16 atoms, 216 k-points, spin-polarised): 27 s on 16 vCPUs (Intel Xeon).", "Together these used 14 vCPU-minutes."]}}